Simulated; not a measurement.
{"property": "hyperfine couplings of a paramagnetic defect, as ESR and ENDOR would see them", "host": "α-Al₂O₃", "formula": "Al2O3", "defect": "C on a site of Al next to Ge on a site of Al", "symbol": "C_Al–Ge_Al", "charge": -1, "spin_S": "1/2", "method": "Every coupling is calculated by DFT, and not measured, in the plane-wave PAW program VASP 6.6.1 (a patched build), with the tensors as in Szász, Hornos, Marsman and Gali (Phys. Rev. B 88, 075202). Each is under its method's name: the screened hybrid HSE06; DD-PBE0, an unscreened hybrid with a share of 1/ε∞ = 0.322 of exact exchange (with ε∞ from r²SCAN in our DFT code); the meta-GGA r²SCAN; or the GGA PBEsol. With less exact exchange a trapped carrier tends to spread further. The cell has 190 sites, on r²SCAN's lattice from our DFT code, with the Γ point alone, a cutoff of 400 eV and the PAW files Al_GW, C, Ge_d_GW and O. The starting structure and the spin came from an earlier search over sites, shapes and spins, in r²SCAN and HSE06 in our DFT code. HSE06 relaxed it at that spin, aiming at forces under 0.05 eV/Å. Each method was then made self-consistent at that one structure and spin, from HSE06's orbitals. The contact term includes VASP's perturbative term for the core's polarisation at C and O, which VASP finds with a GGA's potential in every method. It leaves out the frozen core's polarisation at Al and Ge. The calculation is scalar-relativistic, with no spin–orbit coupling, and so has no g shift and no orbital term. It has no vibrations either. Nuclear spins, moments and abundances are from EasySpin's table, after Stone (IAEA INDC(NDS)-0658 and 0650).", "lab_check": "For nuclei other than transition-metal guests' own, the method passed its check against 73 measured couplings of 45 centres: HSE06's median error in a coupling's size was 7%, with 65 within 30%. DD-PBE0's was 7%, r²SCAN's 10% and PBEsol's 19%. HSE06's median error in 16 measured quadrupole couplings' sizes was 8%, and 58 of 71 centres had the point group of their source's model. Signs weren't checked, and many of the measured values were read from abstracts or from others' tables. Another 8 measured centres have no finished calculation.", "known_error": "In tests in HSE06 on a few centres, the largest coupling of the atom with the most spin changed by up to 7% in a cell twice as large (5 centres, in SiC, AlN, Si₃N₄ and HfO₂), by up to 3% with a higher cutoff and finer grids (9 centres), and by under 1% when relaxed further (10). In the first two of those tests, weaker couplings changed by up to 11% and 6%. All of those were at the Γ point. For five more centres in smaller cells of InGaZnO₄, In₂O₃ and ZnO, three of them at a mean-value point, the higher cutoff and finer grids changed none by over 4%. In narrower gaps the spin reaches further, and the errors are larger: for Se⁺ in Si, in PBEsol, 512 sites on a mesh changed the nearest Si's coupling by about 20%, and a weaker one by over a factor of two. Each PAW file was tested on a few small radicals or free ions, against all-electron X2C in PySCF in the same functional, with the coupling's operator by our own code. Each isotope below has VASP's error in a for the worst test with s-like spin, and for the worst with pure p or d spin, whose a comes from polarisation alone, where there was such a test. Those errors are percentages of the all-electron HSE06 value, and a positive one lies on the side away from zero. With p or d spin, much of r²SCAN's and PBEsol's difference from HSE06 in a is this error in the core's treatment, so b and the atoms' spins compare the functionals more fairly. The field gradients weren't tested in that way. Quadrupole couplings of B, Zn, Ga, Ge and In may be somewhat off. Searching 61 defects again, with three times the random moves, found a lower state at 7 of their 183 stable charges (4%).", "definitions": "Couplings are for H = S·A·I, with the state's whole spin S, and include the sign of the isotope's magnetic moment. The isotropic part a is the contact term. The axial part b is half of the dipolar principal value of largest size, so an axial tensor has a + 2b along its axis and a − b across it. At g = 2, 28.0 MHz splits a line by 1 mT. Vzz is the electric field gradient's principal value of largest size, and η is |Vxx − Vyy|/|Vzz|. In the methods other than HSE06, b and Vzz are from the principal values whose axes lie nearest to HSE06's. An atom's spin is the net spin, in electrons, of all the space that is nearer to it than to any other atom, so a vacancy's is shared among its neighbours. The parts by angular momentum are those within its PAW sphere, which misses much of a diffuse orbital and can take in some of a neighbour's. Places are in Å from the defect's middle. They and the axes are in the Cartesian frame of the primitive cell below. A small v is a vacancy.", "notes": ["In the search this charge was never the lowest, at any Fermi level in the gap, so it would be seen only out of equilibrium, as after light or irradiation.", "The quadrupole coupling of Al may be somewhat too small, through its PAW file."], "structure_in_HSE06": {"in_words": "One C lies 0.97 Å from a 6-fold site of Al, with 3 O at 1.41 Å and 1 Ge at 1.91 Å. One Ge lies 0.94 Å from a 6-fold site of Al, with 3 O at 1.89 Å and 1 C at 1.91 Å. A 6-fold site of Al is empty, 1.68 Å from the C and 3.59 Å from the Ge. Those two atoms are 1.91 Å apart.", "atoms_as_element_x_y_z_spin": ["C 0.00 0.00 -0.08 0.03", "Ge 0.00 0.00 1.83 0.46", "O 0.74 -1.14 -0.47 0.00", "O 0.62 1.21 -0.47 0.00", "O -1.36 -0.07 -0.47 0.00", "O -1.02 -1.58 1.80 0.10", "O 1.88 -0.10 1.80 0.10", "O -0.86 1.68 1.80 0.10", "O -1.03 1.49 -2.68 0.00", "O -0.78 -1.64 -2.68 0.00", "O 1.81 0.14 -2.68 0.00"]}, "spin_on_all_atoms_by_element": {"HSE06": {"Al": 0.02, "C": 0.03, "Ge": 0.46, "O": 0.49}, "DD-PBE0": {"Al": 0.02, "C": 0.02, "Ge": 0.47, "O": 0.49}, "r²SCAN": {"Al": 0.02, "C": 0.03, "Ge": 0.46, "O": 0.49}, "PBEsol": {"Al": 0.03, "C": 0.03, "Ge": 0.43, "O": 0.51}}, "isotopes": {"⁷³Ge": {"I": "9/2", "γ/2π_MHz/T": -1.49, "Q_barn": -0.19, "natural_abundance_percent": 7.73, "tests_on_radicals": {"with s-like spin": {"all_electron_a_in_HSE06_MHz": -209, "VASP's_error_percent": {"HSE06": -3, "r²SCAN": -4, "PBEsol": 0}}, "with pure p spin": {"all_electron_a_in_HSE06_MHz": -60.2, "VASP's_error_percent": {"HSE06": -12, "r²SCAN": -18, "PBEsol": 1}}, "VASP's_error_in_b_in_HSE06_percent": -1}}, "¹³C": {"I": "1/2", "γ/2π_MHz/T": 10.708, "natural_abundance_percent": 1.07, "tests_on_radicals": {"with s-like spin": {"all_electron_a_in_HSE06_MHz": 288, "VASP's_error_percent": {"HSE06": 1, "r²SCAN": 9, "PBEsol": 5}}, "with pure p spin": {"all_electron_a_in_HSE06_MHz": 83.2, "VASP's_error_percent": {"HSE06": 5, "r²SCAN": 40, "PBEsol": 19}}, "VASP's_error_in_b_in_HSE06_percent": 3}}, "¹⁷O": {"I": "5/2", "γ/2π_MHz/T": -5.774, "Q_barn": -0.0256, "natural_abundance_percent": 0.038, "tests_on_radicals": {"with s-like spin": {"all_electron_a_in_HSE06_MHz": -275, "VASP's_error_percent": {"HSE06": 3, "r²SCAN": 15, "PBEsol": 6}}, "with pure p spin": {"all_electron_a_in_HSE06_MHz": -58.8, "VASP's_error_percent": {"HSE06": 5, "r²SCAN": 69, "PBEsol": 19}}, "VASP's_error_in_b_in_HSE06_percent": 2}}, "²⁷Al": {"I": "5/2", "γ/2π_MHz/T": 11.103, "Q_barn": 0.1466, "natural_abundance_percent": 100.0, "tests_on_radicals": {"with s-like spin": {"all_electron_a_in_HSE06_MHz": 640, "VASP's_error_percent": {"HSE06": -1, "r²SCAN": -5, "PBEsol": 0}}, "with pure p spin": {"all_electron_a_in_HSE06_MHz": -118, "VASP's_error_percent": {"HSE06": 4, "r²SCAN": 11, "PBEsol": -4}}, "VASP's_error_in_b_in_HSE06_percent": 0}}}, "about_the_shells": "No symmetry was imposed on the runs. The approximate point group has those of the crystal's operations that keep the nearby atoms within 0.07 Å (0.2 Å in a flexible network, if its bonds match), and the main spins and their couplings within 15%, in HSE06 or on a mesh if one was run. Spins and tensors are averaged over it, since the supercell and its k-point often have less symmetry than the defect. Where they split like nuclei by more than that, the group found is too low. A shell is the nuclei of one element that lie about as far from the defect's middle and whose principal values match within about 5% of the largest, by symmetry or by chance. Its values are their mean, and its place, neighbours and axis are those of one of them. Only the defect's own atoms, those with the most spin and the most strongly coupled are given, and none that lies nearly as close to the defect's image in the next cell. The values are for one frozen structure, whose spin can be gathered on fewer atoms than ESR finds. A real centre that hops or tunnels between like distortions shows their average, and one on another of the host's sites may differ.", "approximate_point_group": "C3", "shells": [{"nucleus": "⁷³Ge", "count": 1, "role": "the defect's own and the one with the most spin in HSE06", "place_Å": "0.00 0.00 1.83", "neighbours": "3 O at 1.89 Å and 1 C at 1.91 Å", "spin_on_each_atom": {"HSE06": 0.462, "DD-PBE0": 0.467, "r²SCAN": 0.462, "PBEsol": 0.428}, "spin_in_its_sphere_in_HSE06": {"s": 0.238, "p": 0.164, "d": 0.005}, "isotropic_a_MHz": {"HSE06": -877, "DD-PBE0": -896, "r²SCAN": -852, "PBEsol": -797}, "axial_b_MHz": {"HSE06": -20.6, "DD-PBE0": -21.1, "r²SCAN": -20.9, "PBEsol": -18.7}, "principal_values_in_HSE06_MHz": [-918, -856, -856], "axis_of_b_in_HSE06": "0.00 0.00 1.00", "quadrupole_coupling_eQVzz/h_MHz": {"HSE06": 129, "DD-PBE0": 132, "r²SCAN": 126, "PBEsol": 114}, "η_in_HSE06": 0.0}, {"nucleus": "¹³C", "count": 1, "role": "the defect's own", "place_Å": "0.00 0.00 -0.08", "from_the_nearest_atom_with_the_most_spin_Å": 1.91, "neighbours": "3 O at 1.41 Å and 1 Ge at 1.91 Å", "spin_on_each_atom": {"HSE06": 0.026, "DD-PBE0": 0.024, "r²SCAN": 0.028, "PBEsol": 0.033}, "spin_in_its_sphere_in_HSE06": {"s": 0.004, "p": 0.016}, "isotropic_a_MHz": {"HSE06": 26.2, "DD-PBE0": 24.3, "r²SCAN": 28.7, "PBEsol": 33.2}, "core's_part_of_a_in_HSE06_MHz": -3.21, "axial_b_MHz": {"HSE06": 3.81, "DD-PBE0": 3.6, "r²SCAN": 4.12, "PBEsol": 4.57}, "principal_values_in_HSE06_MHz": [33.8, 22.4, 22.4], "axis_of_b_in_HSE06": "0.00 0.00 1.00"}, {"nucleus": "¹⁷O", "count": 3, "place_Å": "-0.86 1.68 1.80", "from_the_nearest_atom_with_the_most_spin_Å": 1.89, "neighbours": "3 Al at 1.84 to 1.93 Å and 1 Ge at 1.89 Å", "spin_on_each_atom": {"HSE06": 0.1, "DD-PBE0": 0.101, "r²SCAN": 0.099, "PBEsol": 0.098}, "spin_in_its_sphere_in_HSE06": {"s": 0.009, "p": 0.079}, "isotropic_a_MHz": {"HSE06": -81.7, "DD-PBE0": -84.0, "r²SCAN": -83.1, "PBEsol": -74.3}, "core's_part_of_a_in_HSE06_MHz": 13.1, "axial_b_MHz": {"HSE06": -17.2, "DD-PBE0": -17.5, "r²SCAN": -17.1, "PBEsol": -16.1}, "principal_values_in_HSE06_MHz": [-116, -64.7, -64.2], "axis_of_b_in_HSE06": "-0.45 0.85 -0.29", "quadrupole_coupling_eQVzz/h_MHz": {"HSE06": 1.94, "DD-PBE0": 1.95, "r²SCAN": 1.88, "PBEsol": 1.82}, "η_in_HSE06": 0.38}, {"nucleus": "¹⁷O", "count": 3, "place_Å": "0.93 1.40 3.91", "from_the_nearest_atom_with_the_most_spin_Å": 2.67, "neighbours": "4 Al at 1.89 to 2.00 Å", "spin_on_each_atom": {"HSE06": 0.051, "DD-PBE0": 0.051, "r²SCAN": 0.051, "PBEsol": 0.051}, "spin_in_its_sphere_in_HSE06": {"s": 0.004, "p": 0.028}, "isotropic_a_MHz": {"HSE06": -36.6, "DD-PBE0": -37.3, "r²SCAN": -38.8, "PBEsol": -34.4}, "core's_part_of_a_in_HSE06_MHz": 4.48, "axial_b_MHz": {"HSE06": -6.42, "DD-PBE0": -6.49, "r²SCAN": -6.71, "PBEsol": -6.28}, "principal_values_in_HSE06_MHz": [-49.4, -30.2, -30.1], "axis_of_b_in_HSE06": "0.38 0.68 0.62", "quadrupole_coupling_eQVzz/h_MHz": {"HSE06": 2.11, "DD-PBE0": 2.13, "r²SCAN": 2.03, "PBEsol": 1.92}, "η_in_HSE06": 0.38}, {"nucleus": "²⁷Al", "count": 1, "place_Å": "0.00 0.00 4.78", "from_the_nearest_atom_with_the_most_spin_Å": 2.95, "neighbours": "6 O at 1.89 to 1.94 Å", "spin_on_each_atom": {"HSE06": 0.012, "DD-PBE0": 0.012, "r²SCAN": 0.01, "PBEsol": 0.013}, "spin_in_its_sphere_in_HSE06": {"s": -0.001, "p": -0.001, "d": 0.001}, "isotropic_a_MHz": {"HSE06": -11.4, "DD-PBE0": -12.0, "r²SCAN": -12.8, "PBEsol": -7.0}, "axial_b_MHz": {"HSE06": 1.16, "DD-PBE0": 1.16, "r²SCAN": 1.0, "PBEsol": 1.24}, "principal_values_in_HSE06_MHz": [-12.6, -12.6, -9.1], "axis_of_b_in_HSE06": "0.00 0.00 1.00", "quadrupole_coupling_eQVzz/h_MHz": {"HSE06": 0.88, "DD-PBE0": 0.9, "r²SCAN": 0.87, "PBEsol": 0.78}, "η_in_HSE06": 0.0}, {"nucleus": "²⁷Al", "count": 3, "place_Å": "2.40 1.37 5.26", "from_the_nearest_atom_with_the_most_spin_Å": 4.4, "neighbours": "6 O at 1.84 to 2.00 Å", "spin_on_each_atom": {"HSE06": 0.002, "DD-PBE0": 0.002, "r²SCAN": 0.002, "PBEsol": 0.003}, "spin_in_its_sphere_in_HSE06": {"s": 0.001, "p": 0.001}, "isotropic_a_MHz": {"HSE06": 6.92, "DD-PBE0": 6.37, "r²SCAN": 7.29, "PBEsol": 9.56}, "axial_b_MHz": {"HSE06": 0.58, "DD-PBE0": 0.57, "r²SCAN": 0.59, "PBEsol": 0.61}, "principal_values_in_HSE06_MHz": [8.08, 6.4, 6.27], "axis_of_b_in_HSE06": "0.72 0.03 0.69", "quadrupole_coupling_eQVzz/h_MHz": {"HSE06": 3.24, "DD-PBE0": 3.28, "r²SCAN": 3.07, "PBEsol": 3.09}, "η_in_HSE06": 0.21}, {"nucleus": "²⁷Al", "count": 3, "place_Å": "-0.04 2.76 0.42", "from_the_nearest_atom_with_the_most_spin_Å": 3.1, "neighbours": "6 O at 1.84 to 1.98 Å", "spin_on_each_atom": {"HSE06": 0.002, "DD-PBE0": 0.001, "r²SCAN": 0.002, "PBEsol": 0.002}, "isotropic_a_MHz": {"HSE06": 4.37, "DD-PBE0": 3.83, "r²SCAN": 4.56, "PBEsol": 6.84}, "axial_b_MHz": {"HSE06": 0.67, "DD-PBE0": 0.65, "r²SCAN": 0.66, "PBEsol": 0.7}, "principal_values_in_HSE06_MHz": [5.7, 3.86, 3.55], "axis_of_b_in_HSE06": "-0.35 -0.63 0.69", "quadrupole_coupling_eQVzz/h_MHz": {"HSE06": 3.93, "DD-PBE0": 3.95, "r²SCAN": 3.82, "PBEsol": 3.85}, "η_in_HSE06": 0.61}, {"nucleus": "¹⁷O", "count": 3, "place_Å": "3.89 -1.40 1.74", "from_the_nearest_atom_with_the_most_spin_Å": 4.13, "neighbours": "4 Al at 1.84 to 1.98 Å", "spin_on_each_atom": {"HSE06": 0.004, "DD-PBE0": 0.004, "r²SCAN": 0.004, "PBEsol": 0.005}, "spin_in_its_sphere_in_HSE06": {"p": 0.003}, "isotropic_a_MHz": {"HSE06": -4.29, "DD-PBE0": -4.12, "r²SCAN": -4.61, "PBEsol": -5.22}, "core's_part_of_a_in_HSE06_MHz": 0.38, "axial_b_MHz": {"HSE06": -0.69, "DD-PBE0": -0.67, "r²SCAN": -0.72, "PBEsol": -0.76}, "principal_values_in_HSE06_MHz": [-5.66, -3.62, -3.58], "axis_of_b_in_HSE06": "0.82 -0.58 0.00", "quadrupole_coupling_eQVzz/h_MHz": {"HSE06": 2.31, "DD-PBE0": 2.31, "r²SCAN": 2.2, "PBEsol": 2.17}, "η_in_HSE06": 0.8}], "agreement_between_methods": {"about": "Each is against HSE06. The overlap is 1 − Σ|s − s′|/Σ(|s| + |s′|) over all atoms, and is 1 where their spins are the same. The counts and the mean are over the shells above that have a principal value of 5 MHz or more in HSE06, and the mean is of the changes' sizes, in the principal value whose axis lies nearest to that of HSE06's largest.", "DD-PBE0": {"overlap_of_the_atoms'_spins": 0.99, "shells_with_the_same_sign_of_a": "8 of 8", "same_strongest_shell": true, "mean_change_in_the_largest_principal_value_percent": 5}, "r²SCAN": {"overlap_of_the_atoms'_spins": 0.99, "shells_with_the_same_sign_of_a": "8 of 8", "same_strongest_shell": true, "mean_change_in_the_largest_principal_value_percent": 5}, "PBEsol": {"overlap_of_the_atoms'_spins": 0.96, "shells_with_the_same_sign_of_a": "8 of 8", "same_strongest_shell": true, "mean_change_in_the_largest_principal_value_percent": 22}}, "host_crystal": {"space_group": "R-3c", "primitive_cell_Å": ["-4.7596 0.0000 0.0000", "2.3798 -4.1219 0.0000", "-2.3798 1.3740 4.3321"], "supercell_matrix": [[-2, -3, -1], [0, 2, -1], [3, 0, -1]], "nearest_image_Å": 12.7}, "run_times": ["a rough start in PBEsol or PBEsol+U, an HSE06 relaxation, and the couplings in HSE06 and then in the three other methods, in VASP (190 atoms): 3,590 s on 16 vCPUs (Intel Xeon)."]}